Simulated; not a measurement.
{"formula": "Co3Ru", "space_group": "P-6m2", "property": "Bader charges", "method": {"name": "r²SCAN, with Bader's analysis of the density", "program": "our DFT code", "known_error": "In our tests on over 100 crystals, our DFT code's and VASP's mean charges of an element differed by 0.01 e in the median, and by about 0.3 e at most, in perchlorates, where our DFT code's match a calculation with all the electrons."}, "notes": ["Sites are numbered by element in the order of the structure's list, and are given only where an element's atoms differ by 0.05 e or more.", "A Bader charge is not an oxidation state: in a salt it's usually smaller, and in an alloy it also counts how the atoms share the space.", "Our own script averages the atoms' charges, and gives any maximum of the density on a bond between two like atoms of a non-metal or metalloid to those atoms.", "Electrons between the atoms, as in an electride, count as an atom's unless the density has a maximum there.", "The remaining notes are on the crystal's structure and ground state.", "r²SCAN puts the magnetic metals Cr, Fe and Co too low in energy beside many of their compounds, so one that has been made can seem unstable, most of all where that element is among its competing phases.", "r²SCAN can give a metal moments that are too large, or that the real one lacks, and can choose the wrong order."], "caution": "The crystal's structure or ground state is in some doubt; see the notes after the results.", "structure": {"cell": {"a": 2.574, "c": 8.062}, "sites": [["Co", "1a", 0, 0, 0], ["Co", "2h", "1/3", "2/3", 0.2428], ["Ru", "1b", 0, 0, 0.5]], "relaxed_in": "r²SCAN", "starting_structure": "an ordered model of a disordered alloy, made by putting other elements into a structure from the Materials Project or the Crystallography Open Database and relaxing it with the learned potential PET-OMat"}, "values": {"mean_charges_e": {"Co": 0.06, "Ru": -0.17}, "charges_of_unlike_sites_e": {"Co1": 0.0, "Co2": 0.09}, "mean_basin_volumes_Å3": {"Co": 10.9, "Ru": 13.5}}, "ground_state": {"method": "r²SCAN", "program": "our DFT code", "energy_above_hull_meV_per_atom": 150, "magnetic_order": "antiferromagnetic"}, "notes_on_the_results": {"notes": ["The remaining notes are on the crystal's structure and ground state.", "Another structure of this formula, one built by analogy with a form of RuIr₃, in space group I4/mmm, lies 11 meV per atom below the crystal."]}, "run_times": {"this_property": ["Our DFT code, r²SCAN single point with Bader charges (8 atoms, 1,083 k-points, spin-polarised): 49 s on 4 vCPUs (AMD EPYC)."]}}